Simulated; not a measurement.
{"formula": "Y3GaO6", "space_group": "Cmc2_1", "property": "barrier to an ion's migration", "of": {"ion": "O", "charge": -2, "mechanism": "vacancy", "path": "the easiest"}, "method": {"name": "r²SCAN in a supercell, on paths from nudged elastic bands in the learned potential PET-MAD", "program": "The DFT code, with UPET 0.3.1 and ASE 3.30 for the paths", "known_error": "For doubly charged ions in crystals without moments we have compared only four barriers with measurements, which plain r²SCAN missed by 0.1 to 0.3 eV, three of them too low."}, "notes": ["The barrier is the least energy, above the lowest form of one isolated vacancy, at which the hops that were found join into an endless path. The energy to make the vacancy, its binding to other defects, and zero-point motion are left out.", "The supercell has 80 atoms and repeats every 10.4 Å, with the crystal's lattice held. The vacancy is made by removing O²⁻, against a uniform background charge, so no polaron goes with it.", "The potential's own figures come from structures that the learned potential PET-MAD relaxed and DFT didn't. The potential was trained on r²SCAN, and has no notion of charge.", "The limiting hop is that of DFT's path, and needn't be the one that sets the potential's own barrier.", "Within one search, any second potential only recalculates the energies, with no atom moved, and its figures aren't given here.", "An element's sites are numbered in the order in which the structure lists them.", "The search follows a limited number of forms and hops, and can miss a lower path.", "Fixed settings of the search for hops, unless a run says otherwise: BFGS relaxes the defect's forms to 0.015 eV/Å or for 150 steps, whichever comes first. Each hop is first relaxed halfway along, in up to 5 of the roomiest ways past the atoms in between. Only hops that may bear on a barrier, and a few more, get a band, by one of those ways. Another way gets one only if its middle lies below that band's top, so a lower way can be missed. A band starts with 5 to 9 images between its ends, and has springs of 1 eV/Å² and the improved tangent. FIRE moves it to 0.3 eV/Å or for 25 steps, and then, with its top image climbing and looser limits for the others, to 0.04 eV/Å or for 80 steps. A band that passes a resting place is split there. A top image that hasn't settled is then moved on its own, by BFGS. A hop is given up if its ends relax to other places, if over 0.12 eV/Å is left on its top image, or if an atom jumps over 2.2 Å between images. In a larger cell BFGS relaxes each form and saddle to 0.01 eV/Å or for 110 steps, with a saddle kept from moving along its unstable mode, or along its band if none is found. It counts as lost there if its fastest atom's distance to one of its 4 nearest neighbours changes by over 0.3 Å. Any band still running 120 minutes into the search is stopped, and so is any relaxation at 180 minutes.", "Fixed settings of the denser bands in PET-MAD: up to 12 hops that still have no saddle, and may decide the easiest path or the barrier that was asked for, get such bands from two starts, and keep the lower. Those have 7 to 35 images between their ends, whatever number the run has set, and springs of 5 eV/Å². FIRE moves them whole for up to 250 steps, and only then do their top images climb, by BFGS. They are given up 220 minutes into the search, and in this potential the search's other two limits on time are 180 minutes longer than usual.", "Fixed settings of DFT's correction of a hop: it takes up to 10 quasi-Newton steps, which start from the potential's force constants and move no atom over 0.2 Å. They end once the next is predicted to change the energy by under 0.02 eV, or 0.06 after the last that is allowed, and that change is added. A saddle whose first forces reach 0.15 eV/Å (rms) is also tested by a step off it, if any step is left.", "The remaining notes are on the crystal's structure and ground state.", "The gap in r²SCAN is typically 20 to 30% too narrow, by our tests."], "caution": "Some of these results are doubtful; see the notes after them.", "structure": {"cell": {"a": 8.845, "b": 11.095, "c": 5.403}, "sites": [["Y", "4a", 0, 0.1023, 0], ["Y", "8b", 0.1933, 0.3946, 0.0466], ["Ga", "4a", 0, 0.3068, 0.5785], ["O", "4a", 0, 0.2849, 0.2419], ["O", "4a", 0, 0.4601, 0.7219], ["O", "8b", 0.1575, 0.2361, 0.7564], ["O", "8b", 0.1604, 0.0166, 0.2742]], "relaxed_in": "r²SCAN", "starting_structure": "a calculated one from the Materials Project"}, "values": {"barrier_eV": 0.83, "path_crosses_the_crystal": "along c", "hops_calculated_in_DFT": [{"between": "O4 and O4", "length_Å": 2.73, "direction": "in the bc plane", "saddle_above_the_lowest_form_eV": 0.83}, {"between": "O4 and O4", "length_Å": 2.84, "direction": "along a", "saddle_above_the_lowest_form_eV": 0.89}, {"between": "O4 and O2", "length_Å": 3.03, "saddle_above_the_lowest_form_eV": 1.11}, {"between": "O2 and O2", "length_Å": 2.84, "direction": "in the bc plane", "saddle_above_the_lowest_form_eV": 1.11}, {"between": "O4 and O3", "length_Å": 3.18, "saddle_above_the_lowest_form_eV": 1.29}, {"between": "O4 and O3", "length_Å": 2.81, "direction": "along b", "saddle_above_the_lowest_form_eV": 1.35}, {"between": "O3 and O3", "length_Å": 3.17, "saddle_above_the_lowest_form_eV": 1.76}], "energy_above_the_lowest_form_eV": {"O4": 0.0, "O2": 0.43, "O3": 0.57, "O1": 1.92}, "neighbours_of_the_moving_ion": {"at_the_limiting_saddle": "2 Y at 2.07 to 2.11 Å and 5 O at 2.80 to 3.27 Å", "nearest_other_atom_there": "Y at 2.96 Å", "nearest_Y_there_had_they_not_moved": "1.84 Å", "nearest_Y_when_it_is_on_its_lattice_site": "4 at 2.19 to 2.29 Å"}, "by_the_learned_potential_alone": {"barrier_without_size_correction_eV": null, "energies_along_the_limiting_hop_without_size_correction_eV": [0.75, 1.02, 1.48, 1.66, 1.37, 1.0, 0.76], "limiting_hop_bows_by_Å": 0.4}}, "ground_state": {"method": "r²SCAN", "program": "dft", "energy_above_hull_meV_per_atom": 1, "magnetic_order": "none"}, "notes_on_the_results": {"notes": ["As the potential relaxes it in this supercell, without DFT, the vacancy is lowest at O2. It is 0.06 eV higher at O1, 0.09 eV higher at O3 and 0.75 eV higher at O4. As DFT relaxed O2, an atom moved 0.8 Å, so its energy may be another form's. As DFT relaxed O3, an atom moved 0.8 Å, so its energy may be another form's.", "The potential's figures are counted from its own lowest form, which it puts 0.75 eV below the one that is lowest in r²SCAN.", "The barrier isn't corrected for the strain between the defect and its periodic copies, which is often worth 0.1 eV. The potential's correction, from a cell of 320 atoms (15.5 Å), wasn't applied, since the potential misses r²SCAN's energy for a form or saddle here by over 0.2 eV. With the larger cell's energies, the potential's own barrier would go from 1.58 to 0.73 eV. No elastic band was run there, and its forms and saddles were only relaxed again, so one of them may have turned into another. By a sum over point charges, the charge's interaction with its copies makes the barrier too high by about 0.5 eV divided by the static permittivity, which wasn't calculated.", "On the potential's vacancy and saddle, r²SCAN found forces of 0.09 eV/Å (rms). Relaxing them in r²SCAN moved atoms by up to 0.05 Å. That took 1 step for the vacancy and 1 step for the saddle.", "Of 25 candidate hops, the potential has a finished band for 17. With no correction for the cell's size, it has the limiting hop's top at 1.66 eV. The lowest hops that this calculation left to the potential are one from O2 to O1, of 2.83 Å along b, with its top at 1.98 eV; one from O2 to O3, of 2.85 Å, at 2.10 eV; one from O3 to O3, of 2.79 Å along a, at 2.11 eV. Those with no finished band include one from O2 to O1, of 3.24 Å in the bc plane, whose roughly relaxed middle lies at 2.24 eV.", "No barrier is given for all three directions, since one candidate hop's saddle wasn't reached or wasn't sought, and the learned potential's rough energy halfway along it, 2.24 eV in this supercell, leaves open that this hop gives a lower path, once 0.76 eV is allowed for that energy's error.", "The potential's own barrier has no value, since the vacancy's forms shift against each other by 1.31 eV between supercells of 80 and 320 atoms. Taken as they stand, its energies give 1.58 eV in this supercell."]}, "run_times": {"this_property": ["The learned potential PET-MAD, relaxations and nudged elastic bands for a vacancy's hops, then single points of the smaller cell in PET-OMat (79 atoms, at least 17 paths, minima and saddles relaxed again with 319 atoms): 32 min on 16 vCPUs (AMD EPYC).", "The learned potential PET-MAD, finite-difference Hessian to precondition DFT's steps, 11 runs (79 atoms): 62 s to 1.8 min each on 4 vCPUs, summing to 15 min.", "r²SCAN single point, 5 runs (79 atoms, 1 k-point, charged cell): 19 to 33 s each on 4 vCPUs (AMD EPYC), summing to 2.4 min.", "r²SCAN single point, 48 runs (79 atoms, 1 k-point, charged cell): 18 to 31 s each on 4 vCPUs (AMD EPYC), summing to 18 min.", "Together these used 11 vCPU-hours."]}}